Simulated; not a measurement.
{"formula": "Co2VTe3", "space_group": "P2_1/m", "property": "relaxed structure and formation energy", "method": {"name": "r²SCAN+rVV10", "program": "dft", "known_error": "On layered crystals in our tests, it missed measured formation enthalpies by 0.08 eV per atom and volumes by 1.9% on average. Its competing phases and elements may have used any of our builds. Put on one zero, their energies agreed within 0.13 meV per atom in nine of ten, but about one magnetic run in fifty ended in another state."}, "notes": ["A learned potential took the relaxation's first steps, and DFT finished it. No distortion of lower symmetry was looked for, except any that an order of spins or orbitals brings, so the crystal may be unstable against one.", "The values with spin–orbit coupling rest on a further run, with no atom moved and the spins started along c. All the others leave it out.", "The hull is built from a list of measured and predicted phases of these elements, in the same method. Most of those were relaxed by a learned potential and then loosely by DFT, which in a few left the potential's cell as it was.", "In our tests the cohesive energies of 22 transition metals missed by 0.4 eV per atom on average, and a compound carries its elements' errors in proportion.", "The states at the Fermi level are averaged over about 0.1 eV.", "A label such as Co1 counts that element's sites, in the structure's order.", "The formation energy is relative to ferromagnetic fcc Co (lower in r²SCAN+rVV10 than its usual form), bcc V and trigonal Te.", "Our list of phases has no other structure of this formula, so none was compared.", "r²SCAN+rVV10 can give a metal moments that are too large, or that the real one lacks, and can choose the wrong order.", "r²SCAN puts the magnetic metals Cr, Fe and Co too low in energy beside many of their compounds, so this crystal's energy above the hull may be too high."], "caution": "Some of these results are doubtful; see the notes after them.", "structure": {"cell": {"a": 7.348, "b": 3.975, "c": 10.195, "beta": 116.22}, "sites": [["Co", "2e", -0.0037, 0.25, 0.3342], ["Co", "2e", 0.1109, 0.25, 0.0458], ["V", "2e", 0.9444, 0.25, 0.7834], ["Te", "2e", 0.179, 0.25, 0.6163], ["Te", "2e", 0.3345, 0.25, 0.3204], ["Te", "2e", 0.7562, 0.25, 0.049]], "relaxed_in": "r²SCAN+rVV10", "before_relaxation": {"source": "a calculated one from the Alexandria database", "space_group": "P2_1/m", "cell": {"a": 7.518, "b": 3.96, "c": 9.897, "beta": 112.04}, "sites": [["Co", "2e", 0.0084, 0.25, 0.3322], ["Co", "2e", 0.1127, 0.25, 0.0385], ["V", "2e", 0.9294, 0.25, 0.7894], ["Te", "2e", 0.1675, 0.25, 0.6135], ["Te", "2e", 0.3363, 0.25, 0.3098], ["Te", "2e", 0.7688, 0.25, 0.0589]]}}, "values": {"formation_energy_eV_per_atom": -0.186, "energy_above_hull_meV_per_atom": 135, "cohesive_energy_eV_per_atom": 3.92, "band_gap_eV": 0.0, "states_at_fermi_level_per_eV_per_atom": 0.39, "unenhanced_sommerfeld_coefficient_mJ_per_K2_per_mol_of_atoms": 0.91, "density_g_per_cm3": 6.86, "volume_Å3_per_atom": 22.26, "magnetic_order": "antiferromagnetic", "kind_of_order_is_decided_in_this_method": false, "net_moment_μB_per_formula_unit": 0.0, "formation_energy_with_spin_orbit_eV_per_atom": -0.18, "band_gap_with_spin_orbit_eV": 0.0, "states_at_fermi_level_with_spin_orbit_per_eV_per_atom": 0.39, "dimensions_of_bonding": 2, "is_polar": false, "nearest_neighbours_Å": {"Co–V": 2.4, "Co–Te": 2.54}, "neighbours": {"Co1": "2 V at 2.46 Å and 5 Te at 2.54 to 2.65 Å [CoTe₅ trigonal bipyramid]", "Co2": "3 V (1 at 2.40 and 2 at 2.79 Å), 2 Co at 2.48 Å and 4 Te (1 at 2.54, 2 at 2.58 and 1 at 2.62 Å)", "V": "5 Co (1 at 2.40, 2 at 2.46 and 2 at 2.79 Å) and 5 Te (2 at 2.71, 2 at 2.90 and 1 at 2.91 Å) [1 more Te at 3.54 Å]", "Te1": "3 Co (2 at 2.54 and 1 at 2.58 Å) and 1 V at 2.91 Å", "Te2": "2 Co at 2.54 and 2.55 Å and 2 V at 2.71 Å", "Te3": "4 Co (2 at 2.58, 1 at 2.62 and 1 at 2.65 Å) and 2 V at 2.90 Å"}, "shortest_distances_of_other_pairs_Å": {"V–V": 3.97}, "lowest_mixture_of_other_formulas": [{"formula": "VTe2", "space_group": "Pa-3", "share_of_atoms": 0.5, "formation_energy_eV_per_atom": -0.547, "structure_is_by_analogy": true}, {"formula": "CoTe2", "space_group": "Pnnm", "share_of_atoms": 0.25, "formation_energy_eV_per_atom": -0.192, "structure_is_from": "the Materials Project"}, {"formula": "Co", "share_of_atoms": 0.25}], "energy_above_that_mixture_meV_per_atom": 135}, "notes_on_the_results": {"notes": ["Through its 5 Te, Co1 shares faces with 2 V, edges with 3 Co, and corners with 4 Co (Co–Te–Co 103°) and 1 V. Through its 4 Te, Co2 shares edges with 3 Co and 3 V, and corners with 4 Co (Co–Te–Co 101 to 103°) and 2 V. Through its 5 Te, V shares faces with 2 Co, edges with 3 Co and 2 V, and corners with 3 Co.", "The strongest bonds, judged by their lengths, form layers, and the shortest contact between those is Te–Te at 3.89 Å.", "The magnetic order is undecided, since the lowest states are too close to rank with confidence."]}, "run_times": {"relaxation_and_ground_state": ["The learned potential PET-OMat, first guess at the structure, which DFT may not use (12 atoms): 13 s on 4 vCPUs (Intel Xeon).", "r²SCAN+rVV10 single point (12 atoms, 36 k-points, spin-polarised): 34 s on 4 vCPUs (Intel Xeon).", "r²SCAN+rVV10 single point, 54 runs (light settings): from 5 s (12 atoms, 168 k-points) to 2.1 min (24 atoms, 100 k-points, spin-polarised) on 16 vCPUs, summing to 24 min.", "r²SCAN+rVV10 relaxation, 13 runs: from 17 s (12 atoms, 140 k-points, 9 steps) to 9.1 min (24 atoms, 72 k-points, spin-polarised, 16 steps) on 16 vCPUs, summing to 24 min.", "r²SCAN+rVV10 single point, 3 runs (12 atoms, spin-polarised, light settings): from 48 s (168 k-points) to 2.7 min (140 k-points) on 16 vCPUs (AMD EPYC), summing to 5.8 min.", "r²SCAN+rVV10 single point with band energies (24 atoms, 168 k-points, bands at 161 k-points, spin-polarised): 1.8 min on 16 vCPUs (AMD EPYC).", "r²SCAN+rVV10 single point with density of states (24 atoms, 30 k-points, 240-point k-mesh for the density of states, spin-polarised): 72 s on 16 vCPUs (Intel Xeon).", "r²SCAN+rVV10+SOC single point with density of states (24 atoms, 30 k-points, 240-point k-mesh for the density of states): 6.0 min on 16 vCPUs (Intel Xeon).", "Together these used 17 vCPU-hours."]}}